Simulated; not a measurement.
{"formula": "Ca4PrO(BO3)3", "space_group": "Cm", "property": "the electronic and static permittivities, Born charges and optical vibrations at Γ", "method": {"name": "a repeat of the dielectric response, starting from the crystal as relaxed in r²SCAN", "program": "VASP 6.6.1", "run_in": "r²SCAN", "the_first_calculation_was_run_in": "r²SCAN", "as_run": ["VASP calculated the response to a field from finite fields, and the vibrations at Γ from displacements in r²SCAN, for the crystal as our DFT code relaxed it."], "by_quantity": ["birefringence: r²SCAN, of the electrons alone, at long wavelengths; in size", "refractive index: r²SCAN, of the electrons alone, at long wavelengths"], "the_first_calculation_in_general": "Perturbation theory gives the electronic permittivity and, except in most magnets, the Born charges. Where it can't take the ground state's functional, another stands in. Harmonic vibrations give the ions' part. Against measurements, r²SCAN's electronic permittivity was typically 5% off (HSE06's 2%), at worst 31% high or 66% low, and the top frequency 3%. Across 120 crystals, r²SCAN's static permittivity was typically 4% off below 20, and 21% above. Our DFT code gives the electrons' response and force constants. A repeat uses VASP. Our own scripts take slopes where runs give only forces or Berry phases, impose symmetry and sum rules, find the modes, and apply Gonze and Lee's formulas.", "caveats": ["VASP's response to a field is on a fixed k-mesh, and unlike our DFT code's has no test of its own error.", "Our PAW files hold the 4f electrons of Pr in the core, as those of a trivalent ion, so its 4f moments and levels are left out unless a method treats that shell by name."]}, "notes": ["VASP calculated the response to a field from finite fields, and the vibrations at Γ from displacements in r²SCAN, for the crystal as our DFT code relaxed it.", "VASP's response to a field is on a fixed k-mesh, and unlike our DFT code's has no test of its own error. We set its finite fields up to 2.5 times as strong as those from which VASP warns of tunnelling.", "The f projector that our DFT code uses for Pr was set by agreement with VASP, so the two codes aren't wholly independent here."], "caution": "Some of these results are doubtful; see the notes after them.", "structure": {"cell": {"a": 8.139, "b": 16.001, "c": 3.617, "beta": 101.4}, "sites": [["Ca", "4b", 0, 0.1139, 0], ["Ca", "4b", 0.1275, 0.3184, 0.336], ["Pr", "2a", 0.3548, 0, 0.6662], ["B", "2a", 0.7399, 0, 0.3753], ["B", "4b", 0.3122, 0.1953, 0.7572], ["O", "2a", 0.1744, 0, 0.0841], ["O", "2a", 0.5671, 0, 0.277], ["O", "4b", 0.1587, 0.8308, 0.5583], ["O", "4b", 0.325, 0.4251, 0.4242], ["O", "4b", 0.3237, 0.27, 0.9473], ["O", "4b", 0.4537, 0.1467, 0.7606]], "relaxed_in": "r²SCAN", "starting_structure": "a measured one from the Crystallography Open Database"}, "values": {"electronic_permittivity": 3.05, "static_permittivity": null, "refractive_index": 1.746, "birefringence": 0.033, "lowest_optical_vibration_at_Γ_in_cm⁻¹": -17, "highest_vibration_at_Γ_without_the_longitudinal_shift_in_cm⁻¹": 1325, "highest_vibration_at_Γ_with_the_longitudinal_shift_in_cm⁻¹": 1338}, "notes_on_the_results": {"notes": ["Electronic permittivity ε∞, with the ions held: 3.07 along b, and from 2.98 to 3.10 in the plane of a and c, with a mean of 3.05. Well below the gap and above the vibrations, the mean gives a refractive index of 1.746, and the birefringence is 0.033.", "Born charges in e, as means over directions, with their range over an element's sites: Ca +2.38 to +2.43, Pr +3.84, B +1.93 to +2.11, O −2.39 to −1.85.", "The static permittivity is too unsure to count as a result. A polar vibration, at 17i cm⁻¹, is too near zero to tell whether the crystal would distort, since for such a vibration a real frequency under 26 cm⁻¹ can't be told from an imaginary one. From the electrons and the real vibrations alone, the static permittivity would be 13.9 along b, and from 8.69 to 10.5 in the plane of a and c, with a mean of 11.0.", "Optical vibrations at Γ, without the longitudinal shift, run from 17i to 1325 cm⁻¹, and number 51. The lowest one's kinetic energy is 52% O, 24% Ca and 24% Pr, and the highest one's 71% B and 29% O. With the field that a long polar wave brings, the highest frequency in any direction is 1338 cm⁻¹.", "By site, the lowest vibration's kinetic energy is 24% Pr, 20% O3, 16% Ca2 and 15% O5.", "VASP gives no static permittivity."], "on_the_method": {"caveats": ["The static permittivity is too unsure to count as a result. A polar vibration, at 17i cm⁻¹, is too near zero to tell whether the crystal would distort, since for such a vibration a real frequency under 26 cm⁻¹ can't be told from an imaginary one."]}}, "run_times": {"this_calculation": ["VASP, r²SCAN finite-field permittivity and Born charges with their ground state (18 atoms, 45 k-points): 23 min on 16 vCPUs (Intel Xeon).", "VASP, r²SCAN forces in one displaced cell for Γ phonons, 58 runs (18 atoms, 48 k-points): 99 s to 4.6 min each on 16 vCPUs, summing to 2.1 h.", "Together these used 40 vCPU-hours."]}}